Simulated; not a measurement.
{"formula": "BiReO4(OH)2", "space_group": "P1", "property": "relaxed structure and formation energy", "method": {"name": "r²SCAN", "program": "dft", "known_error": "On oxides and halides in our tests, it missed measured formation enthalpies by 0.07 eV per atom and volumes by 1% on average. Its competing phases and elements may have used any of our builds. Put on one zero, their energies agreed within 0.13 meV per atom in nine of ten, but about one magnetic run in fifty ended in another state."}, "notes": ["The values with spin–orbit coupling rest on a further run, with no atom moved. All the others leave it out. In our tests on four compounds of Pb, formation energies lay 0.12 eV per atom below measured enthalpies on average without the coupling, and 0.03 below with it.", "The hull is built from a list of measured and predicted phases of these elements, in the same method. Most of those were relaxed by a learned potential and then loosely by DFT, which in a few left the potential's cell as it was.", "In our tests the cohesive energies of 22 transition metals missed by 0.4 eV per atom on average, and a compound carries its elements' errors in proportion.", "Without spin–orbit coupling, which lowers free atoms of Tl, Pb, Bi and Po, the cohesive energy is too high.", "The formation energy leaves out zero-point energy, which matters with so much hydrogen.", "A label such as O1 counts that element's sites, in the structure's order.", "Our list of phases has no other structure of this formula, so none was compared.", "With spin–orbit coupling a gap in r²SCAN is usually too narrow, so it needn't be nearer the real one than the gap without."], "values": {"formation_energy_eV_per_atom": -1.401, "energy_above_hull_meV_per_atom": 32, "cohesive_energy_eV_per_atom": 4.56, "band_gap_eV": 2.64, "gap_is_direct": false, "least_direct_gap_eV": 2.68, "density_g_per_cm3": 6.97, "volume_Å3_per_atom": 11.75, "magnetic_order": "none", "formation_energy_with_spin_orbit_eV_per_atom": -1.343, "band_gap_with_spin_orbit_eV": 2.37, "least_direct_gap_with_spin_orbit_eV": 2.4, "dimensions_of_bonding": 3, "is_polar": true, "nearest_neighbours_Å": {"O–H": 0.97, "Re–O": 1.73, "Bi–O": 2.14}, "neighbours": {"Bi": "6 O (3 at 2.14 to 2.25 and 3 at 2.52 to 2.79 Å) [3 more O at 3.29 to 3.37 Å]", "Re": "6 O (4 at 1.73 to 1.86 and 2 at 2.14 to 2.27 Å) [ReO₆ octahedron, uneven bonds, angles 79 to 100°]", "O1 and O2": "1 H at 0.97 to 0.98 Å, 1 Bi at 2.21 to 2.25 Å and 1 Re at 2.14 to 2.27 Å (Bi–O–Re 128 to 131°)", "O3": "1 Re at 1.86 Å and 1 Bi at 2.14 Å (Re–O–Bi 142°)", "O4, O5 and O6": "1 Re at 1.73 to 1.76 Å and 1 Bi at 2.52 to 2.79 Å (Re–O–Bi 110 to 143°)", "H1": "1 O at 0.98 Å, facing 1 O at 1.96 Å (O–H···O 151°)", "H2": "1 O at 0.97 Å, facing 1 O at 2.24 Å (O–H···O 136°)"}, "shortest_distances_of_other_pairs_Å": {"Bi–Re": 3.77}, "lowest_mixture_of_other_formulas": [{"formula": "(H3O)ReO4", "space_group": "P1", "share_of_atoms": 0.6, "formation_energy_eV_per_atom": -1.365, "structure_is_from": "the Materials Project"}, {"formula": "Bi3ReO8", "space_group": "I2_13", "share_of_atoms": 0.4, "formation_energy_eV_per_atom": -1.535, "structure_is_from": "the Materials Project"}], "energy_above_that_mixture_meV_per_atom": 32}, "structure": {"cell": {"a": 5.257, "b": 4.945, "c": 5.926, "alpha": 61.72, "beta": 65.86, "gamma": 63.48}, "sites": [["Bi", "1a", 0, 0, 0], ["Re", "1a", 0.5044, 0.5018, 0.5104], ["O", "1a", 0.0731, 0.72, 0.7663], ["O", "1a", 0.2379, 0.5565, 0.2899], ["O", "1a", 0.3779, 0.1413, 0.7279], ["O", "1a", 0.4545, 0.91, 0.3003], ["O", "1a", 0.6559, 0.4817, 0.7338], ["O", "1a", 0.8179, 0.3141, 0.316], ["H", "1a", 0.2417, 0.3493, 0.3055], ["H", "1a", 0.898, 0.7685, 0.7178]], "relaxed_in": "r²SCAN", "before_relaxation": {"source": "a calculated one from the Alexandria database", "space_group": "P1", "cell": {"a": 5.202, "b": 5.23, "c": 5.849, "alpha": 63.97, "beta": 65.26, "gamma": 64.46}, "sites": [["Bi", "1a", 0, 0, 0], ["Re", "1a", 0.5391, 0.5001, 0.4969], ["O", "1a", 0.1049, 0.7494, 0.7285], ["O", "1a", 0.2699, 0.5836, 0.2585], ["O", "1a", 0.3769, 0.1897, 0.7013], ["O", "1a", 0.5381, 0.8782, 0.2792], ["O", "1a", 0.6962, 0.4711, 0.7294], ["O", "1a", 0.8601, 0.3081, 0.2946], ["H", "1a", 0.2226, 0.4056, 0.2911], ["H", "1a", 0.9344, 0.7097, 0.7332]]}}, "notes_on_the_results": {"notes": ["DFT reaches this structure both by itself and after a learned potential has taken the relaxation's first steps. No distortion of lower symmetry was looked for, except any that an order of spins or orbitals brings, so the crystal may be unstable against one.", "Through its 6 O, Bi shares corners with 6 Re. Through its 6 O, Re shares corners with 6 Bi.", "The formation energy is relative to rhombohedral Bi, hcp Re, O₂ molecules and H₂ molecules.", "No moments survive from a start with parallel spins.", "The band gap is indirect, from a point near k = (0.38, −0.12, 0.06) to the zone-boundary point k = (0.5, 0, 0). At their nearest, the two edges' k-points lie 0.25 Å⁻¹ apart. The least direct gap lies at a point near k = (0.43, −0.07, 0.06). Here k is in the reciprocal axes of the conventional cell.", "Without spin–orbit coupling, a wide gap in r²SCAN of an oxide of Bi is typically within about 10% of the measured edge of absorption."]}, "run_times": {"relaxation_and_ground_state": ["The learned potential PET-MAD, first guess at the structure, which DFT may not use (10 atoms): 22 s on 4 vCPUs (AMD EPYC).", "r²SCAN single point, 3 runs (10 atoms): from 6 s (60 k-points) to 20 s (80 k-points, spin-polarised) on 4 vCPUs, summing to 45 s.", "r²SCAN single point (10 atoms, 336 k-points): 6 s on 16 vCPUs (AMD EPYC).", "r²SCAN relaxation (10 atoms, 80 k-points, 12 steps): 12 s on 16 vCPUs (Intel Xeon).", "r²SCAN relaxation, 2 runs (10 atoms): 10 s (60 k-points, 2 steps) and 24 s (48 k-points, 12 steps) on 4 vCPUs (Intel Xeon).", "r²SCAN single point with band energies (10 atoms, 80 k-points, bands at 246 k-points): 5 s on 16 vCPUs (AMD EPYC).", "r²SCAN single point with band energies, 2 runs (10 atoms, 80 k-points): 7 s (bands at 30 k-points) and 8 s (bands at 51 k-points) on 4 vCPUs (AMD EPYC).", "r²SCAN+SOC single point with band energies, 2 runs (10 atoms, 60 k-points): 4 s (bands at 15 k-points) and 35 s (with a search for the band edges over many further k-points) on 16 vCPUs.", "Together these used 24 vCPU-minutes."]}}